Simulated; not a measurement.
{"material": "amorphous SiO₂/largely crystalline HfO₂ with an oxide layer of 75% Tc and 25% Na", "family": "dipole layers between amorphous silica and largely crystalline hafnia", "design": {"dopant": "Na", "codopant": "Tc", "share": 75}, "added_cations_1e14_per_cm2": {"Na": 1.81, "Tc": 5.44}, "method": "Learned potentials made this structure. NEP89 quenched the two films, and PET-MAD relaxed them, and then, with every mass set to 25 u, melted the middle of the stack at 5000 K, held it at 3200 K for 4.5 ps, cooled it to 1400 K in 9 ps and then to 100 K, and relaxed it. r²SCAN at 500 eV (PAW, Γ point, dipole correction) then relaxed it for up to 12 steps, towards 0.12 eV/Å. Atoms tagged 0 stayed where the potentials put them, and those tagged 2 moved as one body. The undoped stacks' and crystalline oxides' values were calculated beforehand in the DFT code, with the same PAW files. A threshold shift is the vacuum step of a blank, which is the same stack with a layer of HfO₂, less this stack's. In trials with Tc alone, no chain of bonds joined the silica to the hafnia in 8 of 11 cells. The shift of such a cell is that of two separate faces with the oxide between them, and not of a bonded gate stack.", "check_against_measurements": "This method missed its check: for six elements, differences between mean shifts were 0.32 V off, where 0.25 was allowed and predicting no change gives 0.44. That supports a large change's direction, and not its size. The other quantities are unchecked. No measured shift was compared for Na. No measured shift was compared for Tc.", "limits": "There is no silicon channel, gate metal or fixed charge, and the layer was put at the interface by hand. The potentials have no explicit long-range electrostatics. PET-MAD's energies favour large dipoles more than r²SCAN's do, so it probably exaggerates differences between layers. The slab's free faces can set its gap. The melt's height is fixed by an assumed volume for each oxide, which the added thickness mostly repeats.", "note": "This is one small glass. Its step scatters from glass to glass by 0.6 to 1.2 V, depending on the layer, so only the mean of many is a prediction. A state's shares are as the DFT code divides it among the atoms, and another division would give other shares.", "zero_of_the_shifts": "The blank only adds HfO₂ to HfO₂, which should shift nothing, yet its vacuum step lies 0.26 ± 0.05 V from that of the stack with no layer, for an unknown cause. So the zero of these shifts is unsure by about that much, and those from the blank were mostly more negative than the measured ones.", "r2SCAN": {"vacuum_step_hafnia_less_silica_eV": -0.96, "slab_gap_eV": 1.341, "highest_filled_state_shares": {"O": 0.96, "Si": 0.0, "Hf": 0.04, "Tc": 0.0, "Na": 0.0}, "lowest_empty_state_shares": {"O": 0.46, "Si": 0.0, "Hf": 0.03, "Tc": 0.51, "Na": 0.0}, "threshold_shift_V": -0.946, "largest_force_left_eV_per_angstrom": 1.25, "dopants": {"Na": {"effective_coordination_number": 4.74, "oxygen_bond_angstrom": 2.334, "share_of_its_oxygens_on_Si": 0.0, "share_of_its_oxygens_on_Hf": 0.44}, "Tc": {"effective_coordination_number": 4.07, "oxygen_bond_angstrom": 1.73, "share_of_its_oxygens_on_Si": 0.0, "share_of_its_oxygens_on_Hf": 0.54}}, "Si_O_Si_bridges": 48, "oxygens_on_one_Si": 0, "O_O_bonds": 0}, "structure_from_the_learned_potentials": {"cell_angstrom": [10.5, 10.5, 32.0], "elements": "O O O O O Si O Si O O O O Si O Si O Si O Si O O O O Si O Si Si Si O Si O O O Si O Si Si O Si Si O O Si O O Si O Si O O O O O O O Si Si O O O O Si O O O O O O Si O O Si O Hf O O O O Hf Hf O O Hf O O Hf O O Hf O Hf O O O O O Hf O Hf O O O O O O O Hf O O O Hf Hf Hf O O Hf O Hf Hf O O O Hf Hf Hf O O O O O O Hf Hf Hf O O Hf O O O O O O Hf Tc O O O O Tc O O O Na O O Tc O O O O O O Tc O O O O O Tc O Tc Na O", "tags": "000101110101011001100000000101101110000000101101110011000101111110111101122221211211221121212222121122221221211221121212221111222112111211111212111111111111111111111111111111", "positions_angstrom": [[1.98, 3.914, 8.242], [7.871, 2.614, 8.359], [5.545, 5.747, 6.863], [4.795, 7.812, 10.385], [4.013, 0.08, 6.283], [1.241, 1.518, 12.151], [3.397, 5.378, 10.645], [0.635, 4.639, 11.997], [9.98, 6.447, 5.482], [8.518, 2.502, 12.946], [4.756, 4.007, 8.631], [5.406, 1.082, 11.736], [0.583, 4.335, 8.971], [6.725, 9.569, 10.439], [3.998, 8.631, 11.543], [0.914, 9.46, 9.221], [7.845, 2.907, 6.744], [0.856, 3.069, 12.219], [2.07, 10.458, 9.789], [8.814, 4.104, 6.223], [8.344, 1.584, 5.909], [6.611, 7.559, 8.54], [1.002, 4.284, 5.828], [5.262, 9.753, 6.899], [1.362, 9.98, 6.707], [8.335, 0.04, 6.431], [10.143, 5.045, 6.322], [8.884, 1.087, 12.248], [5.351, 8.254, 6.276], [5.563, 4.434, 12.648], [10.419, 0.709, 12.72], [2.798, 0.661, 8.535], [9.678, 4.971, 12.624], [6.295, 10.226, 11.877], [2.764, 1.364, 12.778], [9.176, 7.733, 6.12], [5.084, 4.227, 7.062], [10.095, 8.07, 7.417], [2.203, 3.553, 6.653], [0.196, 9.522, 7.772], [6.27, 3.27, 6.494], [4.989, 9.603, 8.486], [4.14, 2.005, 12.148], [9.394, 0.018, 7.686], [8.792, 1.304, 10.618], [4.335, 4.128, 10.163], [2.123, 1.965, 6.348], [3.198, 5.985, 12.157], [7.707, 0.017, 12.636], [5.685, 4.329, 11.036], [6.756, 10.362, 6.77], [8.835, 9.25, 5.502], [3.022, 7.579, 12.244], [5.168, 9.221, 12.52], [10.26, 2.956, 9.144], [2.582, 0.539, 6.936], [6.294, 7.138, 6.993], [3.111, 9.759, 10.804], [7.734, 7.048, 6.312], [4.514, 5.609, 13.063], [8.322, 3.846, 10.728], [8.392, 4.008, 12.36], [7.09, 4.661, 13.095], [1.822, 5.407, 12.769], [1.326, 1.101, 10.611], [10.331, 5.324, 7.924], [3.669, 2.769, 10.776], [0.701, 5.03, 10.42], [8.774, 2.653, 9.705], [4.79, 3.089, 13.208], [3.7, 4.014, 6.245], [5.834, 8.629, 9.463], [5.484, 7.814, 22.859], [1.894, 7.319, 24.991], [5.391, 0.636, 26.518], [0.143, 0.95, 24.692], [5.39, 3.443, 26.456], [2.111, 5.679, 18.492], [8.894, 2.069, 24.986], [3.648, 1.782, 22.181], [7.131, 5.744, 19.114], [1.891, 0.636, 26.514], [6.039, 9.098, 19.615], [4.431, 5.994, 17.02], [5.395, 8.696, 26.464], [5.395, 7.32, 24.995], [8.846, 2.078, 22.885], [7.284, 9.834, 18.187], [3.644, 9.985, 26.09], [1.677, 4.219, 20.494], [0.145, 9.987, 26.088], [6.309, 10.165, 21.3], [3.643, 0.951, 24.698], [8.894, 5.884, 26.516], [5.389, 5.883, 26.518], [7.148, 8.728, 24.513], [0.3, 9.816, 18.891], [0.143, 6.203, 24.696], [8.359, 6.129, 20.758], [5.476, 2.213, 22.837], [1.892, 5.883, 26.512], [3.643, 6.203, 24.696], [1.89, 3.443, 26.451], [7.143, 6.204, 24.703], [3.947, 2.825, 20.493], [3.637, 3.473, 24.501], [0.141, 4.732, 26.08], [8.928, 0.207, 15.958], [0.143, 8.723, 24.51], [8.782, 7.361, 22.806], [0.036, 8.332, 22.271], [3.639, 4.733, 26.082], [5.392, 2.069, 24.989], [7.386, 7.934, 20.63], [1.934, 7.715, 22.755], [7.145, 9.986, 26.094], [4.223, 5.481, 19.771], [1.892, 2.068, 24.982], [7.245, 3.026, 22.237], [1.897, 8.694, 26.46], [8.892, 3.445, 26.455], [0.138, 3.474, 24.498], [0.31, 6.61, 18.828], [3.498, 7.215, 18.533], [9.402, 2.763, 19.407], [7.537, 4.911, 22.003], [7.141, 3.477, 24.503], [7.144, 0.954, 24.704], [8.895, 8.695, 26.468], [2.154, 0.585, 18.958], [10.264, 8.458, 14.874], [7.142, 4.734, 26.087], [7.315, 8.932, 22.455], [3.732, 8.512, 22.235], [9.565, 4.947, 19.517], [8.898, 0.637, 26.515], [10.485, 1.037, 22.263], [1.786, 1.835, 22.867], [9.748, 8.242, 18.401], [6.513, 1.434, 16.503], [4.846, 0.338, 18.766], [3.652, 8.727, 24.508], [0.058, 2.32, 20.844], [8.895, 7.322, 24.996], [6.183, 5.799, 17.59], [9.124, 9.92, 22.561], [1.926, 7.327, 16.138], [0.569, 9.905, 21.031], [1.326, 4.116, 15.344], [10.367, 4.28, 16.204], [2.259, 9.455, 14.361], [7.616, 2.666, 20.29], [3.044, 3.341, 18.043], [3.675, 4.146, 15.783], [6.053, 4.083, 17.423], [3.627, 9.011, 17.305], [3.38, 0.163, 17.798], [9.057, 3.983, 15.21], [7.203, 6.302, 16.37], [6.574, 9.366, 15.474], [9.59, 0.864, 18.813], [10.283, 7.004, 20.792], [10.198, 5.871, 16.889], [7.355, 10.447, 16.502], [3.484, 1.184, 16.475], [4.181, 8.266, 20.271], [1.166, 9.976, 16.928], [3.578, 10.412, 21.931], [5.605, 7.565, 18.354], [1.262, 8.794, 15.545], [1.733, 8.126, 19.051], [3.064, 4.16, 19.544], [5.974, 2.295, 18.737], [10.323, 3.141, 17.522]]}, "structure_after_r2SCAN": {"cell_angstrom": [10.5, 10.5, 32.0], "elements": "O O O O O Si O Si O O O O Si O Si O Si O Si O O O O Si O Si Si Si O Si O O O Si O Si Si O Si Si O O Si O O Si O Si O O O O O O O Si Si O O O O Si O O O O O O Si O O Si O Hf O O O O Hf Hf O O Hf O O Hf O O Hf O Hf O O O O O Hf O Hf O O O O O O O Hf O O O Hf Hf Hf O O Hf O Hf Hf O O O Hf Hf Hf O O O O O O Hf Hf Hf O O Hf O O O O O O Hf Tc O O O O Tc O O O Na O O Tc O O O O O O Tc O O O O O Tc O Tc Na O", "tags": "000101110101011001100000000101101110000000101101110011000101111110111101122221211211221121212222121122221221211221121212221111222112111211111212111111111111111111111111111111", "positions_angstrom": [[1.98, 3.914, 8.242], [7.871, 2.614, 8.359], [5.545, 5.747, 6.863], [4.793, 7.817, 10.388], [4.013, 0.08, 6.283], [1.24, 1.519, 12.146], [3.394, 5.4, 10.635], [0.643, 4.641, 11.997], [9.98, 6.447, 5.482], [8.548, 2.523, 12.967], [4.756, 4.007, 8.631], [5.392, 1.084, 11.683], [0.583, 4.335, 8.971], [6.728, 9.565, 10.438], [3.998, 8.638, 11.545], [0.914, 9.46, 9.221], [7.845, 2.907, 6.744], [0.859, 3.069, 12.223], [2.065, 10.462, 9.79], [8.814, 4.104, 6.223], [8.344, 1.584, 5.909], [6.611, 7.559, 8.54], [1.002, 4.284, 5.828], [5.262, 9.753, 6.899], [1.362, 9.98, 6.707], [8.335, 0.04, 6.431], [10.143, 5.045, 6.322], [8.884, 1.103, 12.255], [5.351, 8.254, 6.276], [5.564, 4.436, 12.635], [10.418, 0.709, 12.719], [2.798, 0.661, 8.535], [9.689, 4.979, 12.626], [6.289, 10.242, 11.862], [2.766, 1.352, 12.761], [9.176, 7.733, 6.12], [5.084, 4.227, 7.062], [10.095, 8.07, 7.417], [2.203, 3.553, 6.653], [0.196, 9.522, 7.772], [6.27, 3.27, 6.494], [4.989, 9.603, 8.486], [4.135, 2.011, 12.124], [9.394, 0.018, 7.686], [8.789, 1.318, 10.626], [4.325, 4.141, 10.16], [2.123, 1.965, 6.348], [3.207, 5.996, 12.155], [7.691, 0.048, 12.634], [5.681, 4.334, 11.02], [6.756, 10.362, 6.77], [8.835, 9.25, 5.502], [3.023, 7.593, 12.259], [5.166, 9.239, 12.519], [10.26, 2.956, 9.144], [2.582, 0.539, 6.936], [6.294, 7.138, 6.993], [3.102, 9.758, 10.803], [7.734, 7.048, 6.312], [4.539, 5.634, 13.026], [8.323, 3.851, 10.729], [8.401, 4.022, 12.36], [7.091, 4.662, 13.077], [1.836, 5.402, 12.767], [1.317, 1.107, 10.604], [10.331, 5.324, 7.924], [3.649, 2.783, 10.763], [0.704, 5.026, 10.419], [8.773, 2.661, 9.706], [4.804, 3.084, 13.167], [3.7, 4.014, 6.245], [5.834, 8.628, 9.464], [5.232, 8.078, 23.345], [1.651, 7.598, 25.472], [5.149, 0.914, 27.0], [-0.099, 1.228, 25.174], [5.148, 3.722, 26.938], [1.771, 6.03, 19.331], [8.652, 2.347, 25.467], [3.399, 2.049, 22.757], [6.748, 5.844, 19.58], [1.649, 0.915, 26.995], [5.797, 9.294, 20.115], [3.936, 6.35, 17.526], [5.152, 8.975, 26.946], [5.152, 7.599, 25.477], [8.621, 2.39, 23.365], [7.098, 10.083, 18.757], [3.402, 10.263, 26.572], [1.611, 4.774, 21.609], [-0.097, 10.265, 26.57], [6.052, 10.376, 21.774], [3.4, 1.229, 25.18], [8.651, 6.162, 26.997], [5.146, 6.161, 27.0], [6.905, 9.007, 24.995], [0.032, 10.12, 19.361], [-0.099, 6.481, 25.178], [8.08, 6.354, 21.194], [5.253, 2.485, 23.327], [1.649, 6.161, 26.993], [3.4, 6.482, 25.177], [1.647, 3.722, 26.933], [6.9, 6.482, 25.185], [3.662, 3.077, 21.042], [3.394, 3.751, 24.983], [-0.102, 5.011, 26.562], [8.788, 0.564, 16.503], [-0.1, 9.002, 24.992], [8.552, 7.654, 23.293], [-0.221, 8.636, 22.722], [3.397, 5.012, 26.564], [5.15, 2.347, 25.471], [7.09, 8.126, 21.106], [1.677, 8.028, 23.219], [6.902, 10.265, 26.576], [3.971, 5.668, 20.242], [1.65, 2.346, 25.464], [7.009, 3.343, 22.796], [1.654, 8.973, 26.941], [8.65, 3.723, 26.936], [-0.104, 3.753, 24.979], [-0.022, 6.955, 19.241], [3.14, 7.538, 19.031], [9.015, 3.041, 19.758], [7.304, 5.223, 22.529], [6.899, 3.756, 24.985], [6.901, 1.232, 25.186], [8.652, 8.974, 26.949], [1.962, 0.852, 19.381], [10.087, 8.511, 15.37], [6.899, 5.012, 26.569], [7.082, 9.173, 22.942], [3.486, 8.798, 22.727], [9.293, 5.239, 19.924], [8.656, 0.916, 26.997], [10.223, 1.398, 22.637], [1.504, 2.123, 23.328], [9.44, 8.604, 18.839], [7.169, 2.378, 17.996], [4.707, 0.715, 19.336], [3.41, 9.005, 24.99], [-0.229, 2.648, 21.17], [8.652, 7.601, 25.478], [5.679, 5.956, 18.142], [8.868, 10.214, 22.997], [1.534, 7.555, 17.122], [0.297, 10.232, 21.472], [1.032, 4.456, 15.906], [9.963, 4.634, 16.53], [2.168, 9.331, 15.032], [7.37, 2.963, 20.859], [2.067, 3.619, 18.985], [3.157, 4.284, 16.788], [5.201, 4.287, 18.034], [3.381, 9.435, 17.8], [3.287, 0.569, 18.338], [8.841, 4.478, 15.308], [6.692, 6.248, 16.85], [6.098, 10.888, 16.327], [9.281, 1.146, 19.179], [9.947, 7.339, 21.205], [9.78, 6.16, 17.339], [7.369, 11.241, 17.41], [3.337, 1.724, 17.112], [3.897, 8.56, 20.749], [0.784, 10.231, 17.304], [3.315, 10.7, 22.414], [5.296, 7.772, 18.832], [1.011, 8.902, 16.156], [1.417, 8.512, 19.558], [2.665, 4.484, 20.329], [5.546, 2.833, 19.664], [9.674, 3.446, 17.753]]}, "run_times": ["melt and quench of 2 cells with the learned potential PET-MAD, 64 runs (174 atoms): 2,402 to 5,936 s each on 4 vCPUs (AMD EPYC, Intel Xeon).", "r²SCAN relaxation, 128 runs (174 atoms): 200 to 1,229 s each on 16 vCPUs (AMD EPYC, Intel Xeon).", "HSE06 single point, 3 runs (174 atoms): 1,116 to 1,695 s each on 16 vCPUs (Intel Xeon)."]}